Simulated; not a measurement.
{"formula": "Li4(BH4)(NH2)3", "space_group": "I2_13", "property": "electronic permittivity and Born charges", "method": {"name": "HSE06 perturbation theory, with the ions held, on the structure from r²SCAN", "program": "dft", "known_error": "In our tests of HSE06 on 19 crystals without moments, the electronic permittivity was typically 2% from the measured one, and at worst 35% too low, but no tested crystal was molecular or hydrogen-bonded."}, "notes": ["The indices and the reflectance, at normal incidence, hold well below the gap and above the vibrations, and the polarisability is by Clausius and Mossotti's relation.", "Tensors have x along a and y in the plane of a and b, and a Born tensor is that of the atom at its site's listed position, with a row for each direction of the field. An element's sites are numbered in the structure's order.", "The structure's stability wasn't tested in HSE06.", "The remaining notes are on the crystal's structure and ground state.", "The gap in r²SCAN is typically 20 to 30% too narrow, by our tests."], "caution": "The crystal's structure or ground state is in some doubt; see the notes after the results.", "values": {"electronic_permittivity": 2.49, "refractive_index": 1.58, "principal_refractive_indices": [1.578, 1.578, 1.578], "birefringence": 0.0, "reflectance_below_the_gap": 0.05, "electronic_polarisability_Å3_per_formula_unit": 11.4, "electronic_permittivity_tensor": [[2.49, 0, 0], [0, 2.49, 0], [0, 0, 2.49]], "born_charges_e": [{"site": "Li1", "mean": 0.96, "tensor": [[0.96, 0.04, 0.02], [0.02, 0.96, 0.04], [0.04, 0.02, 0.96]]}, {"site": "Li2", "mean": 0.92, "tensor": [[0.92, 0, 0], [0, 0.97, 0.01], [0, 0.02, 0.86]]}, {"site": "Li3", "mean": 0.96, "tensor": [[1.04, 0, 0], [0, 0.99, -0.07], [0, -0.1, 0.83]]}, {"site": "B", "mean": 0.15, "tensor": [[0.15, -0.05, -0.05], [-0.05, 0.15, -0.05], [-0.05, -0.05, 0.15]]}, {"site": "N", "mean": -1.21, "tensor": [[-1.31, -0.2, 0.23], [-0.2, -1.16, 0.15], [0.23, 0.11, -1.16]]}, {"site": "H1", "mean": -0.27, "tensor": [[-0.27, -0.11, -0.1], [-0.1, -0.27, -0.11], [-0.11, -0.1, -0.27]]}, {"site": "H2", "mean": 0.16, "tensor": [[0.21, 0.17, -0.01], [0.15, 0.04, -0.12], [-0.02, -0.09, 0.24]]}, {"site": "H3", "mean": 0.14, "tensor": [[-0.01, -0.19, 0.1], [-0.18, 0.18, 0.01], [0.07, -0.01, 0.25]]}, {"site": "H4", "mean": -0.31, "tensor": [[-0.22, -0.04, 0.13], [-0.04, -0.18, 0.04], [0.13, 0.03, -0.53]]}]}, "structure": {"cell": {"a": 10.472}, "sites": [["Li", "8a", 0.267, 0.267, 0.267], ["Li", "12b", 0.7304, 0, 0.25], ["Li", "12b", 0.9676, 0, 0.25], ["B", "8a", 0.1385, 0.1385, 0.1385], ["N", "24c", 0.1104, 0.3675, 0.8475], ["H", "8a", 0.0713, 0.0713, 0.0713], ["H", "24c", 0.0547, 0.4468, 0.8568], ["H", "24c", 0.0721, 0.3346, 0.3689], ["H", "24c", 0.1056, 0.1324, 0.2501]], "relaxed_in": "r²SCAN", "starting_structure": "a measured one from the Crystallography Open Database"}, "ground_state": {"method": "r²SCAN", "program": "dft", "energy_above_hull_meV_per_atom": 5, "magnetic_order": "none"}, "notes_on_the_results": {"notes": ["The remaining notes are on the crystal's structure and ground state.", "Its volume ends 6% smaller than in the measured structure from which it began, which is beyond the usual error."]}, "run_times": {"this_property": ["HSE06 single point (72 atoms, 2×2×2 k-mesh): 16 s on 16 vCPUs (AMD EPYC).", "HSE06 DFPT permittivity and Born charges with their ground state (72 atoms, 2×2×2 k-mesh, further k-points of its own for the field's response): 85 s on 32 vCPUs (AMD EPYC).", "Together these used 50 vCPU-minutes."]}}